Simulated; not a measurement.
{"formula": "RbK4AuP2", "space_group": "P6_3/mmc", "property": "Bader charges", "method": {"name": "r²SCAN+rVV10, with Bader's analysis of the density", "program": "our DFT code", "known_error": "In our tests on over 100 crystals, our DFT code's and VASP's mean charges of an element differed by 0.01 e in the median, and by about 0.3 e at most, in perchlorates, where our DFT code's match a calculation with all the electrons."}, "notes": ["A Bader charge is not an oxidation state: in a salt it's usually smaller, and in an alloy it also counts how the atoms share the space.", "Our own script averages the atoms' charges, and gives any maximum of the density on a bond between two like atoms of a non-metal or metalloid to those atoms.", "The values leave out spin–orbit coupling."], "caution": "The crystal's structure or ground state is in some doubt; see the notes after the results.", "structure": {"cell": {"a": 5.661, "c": 18.643}, "sites": [["Rb", "2c", "1/3", "2/3", 0.25], ["K", "4e", 0, 0, 0.1443], ["K", "4f", "1/3", "2/3", 0.0485], ["Au", "2d", "1/3", "2/3", 0.75], ["P", "4f", "1/3", "2/3", 0.6217]], "relaxed_in": "r²SCAN+rVV10", "starting_structure": "a calculated one, made by putting other elements into a structure from the Materials Project or the Crystallography Open Database and relaxing it with the learned potential PET-OMat"}, "values": {"mean_charges_e": {"Rb": 0.73, "K": 0.73, "Au": -0.7, "P": -1.47}, "mean_basin_volumes_Å3": {"Rb": 28.7, "K": 25.1, "Au": 34.3, "P": 47.3}}, "ground_state": {"method": "r²SCAN+rVV10", "program": "our DFT code", "energy_above_hull_meV_per_atom": 0, "magnetic_order": "none"}, "notes_on_the_results": {"notes": ["The remaining notes are on the crystal's structure and ground state.", "At its size, the gap in r²SCAN+rVV10 is typically 20 to 40% too narrow, by our tests, and can be under half the real one."]}, "run_times": {"this_property": ["Our DFT code, r²SCAN+rVV10 single point with Bader charges (16 atoms, 98 k-points): 44 s on 4 vCPUs (Intel Xeon)."]}}